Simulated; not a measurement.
{"material": "amorphous SiO₂/largely crystalline HfO₂ with an oxide layer of 50% Sn and 50% Ti, at 10.9×10¹⁴ cations/cm²", "family": "thinner and thicker dipole layers between amorphous silica and largely crystalline hafnia", "design": {"dopant": "Ti", "codopant": "Sn", "share": 50, "cations": 12}, "added_cations_1e14_per_cm2": {"Sn": 5.44, "Ti": 5.44}, "method": "Learned potentials made this structure. NEP89 quenched the two films, and PET-MAD relaxed them, and then, with every mass set to 25 u, melted the middle of the stack at 5000 K, held it at 3200 K for 4.5 ps, cooled it to 1400 K in 9 ps and then to 100 K, and relaxed it. r²SCAN at 500 eV (PAW, Γ point, dipole correction) then relaxed it for up to 12 steps, towards 0.12 eV/Å. Atoms tagged 0 stayed where the potentials put them, and those tagged 2 moved as one body. The undoped stacks' and crystalline oxides' values were calculated beforehand in the DFT code, with the same PAW files. A threshold shift is the vacuum step of a blank, which is the same stack with a layer of HfO₂, less this stack's. The blank's layer has as many cations as this one. What HSE06 adds to the blank is taken from a blank with eight. No cell was tested for whether bonds still join the silica to the hafnia.", "check_against_measurements": "At this dose the method failed its check. With La, Al and Y, mean shifts from the blank were 0.37 V off, where predicting no shift gives 0.29, though the three came out in the measured order. From the stack with no layer, which wasn't the check's zero, they were 0.20 V off. The measured values were interpolated or scaled from other doses, and the other elements and quantities are unchecked at this one. No measured shift was compared for Sn. Measured with Ti alone, in other stacks: about +0.25 V for 1 nm of its oxide (Maeng et al., Applied Physics Letters 96, 082905, 2010).", "limits": "There is no silicon channel, gate metal or fixed charge, and the layer was put at the interface by hand. The potentials have no explicit long-range electrostatics. PET-MAD's energies favour large dipoles more than r²SCAN's do, so it probably exaggerates differences between layers. The slab's free faces can set its gap. The melt's height is fixed by an assumed volume for each oxide, which the added thickness mostly repeats.", "note": "This is one small glass. Its step scatters from glass to glass by 0.6 to 1.2 V, depending on the layer, so only the mean of many is a prediction. A state's shares are as the DFT code divides it among the atoms, and another division would give other shares.", "zero_of_the_shifts": "The blank only adds HfO₂ to HfO₂, which should shift nothing, yet its vacuum step lies 0.41 ± 0.05 V from that of the stack with no layer, for an unknown cause. So the zero of these shifts is unsure by about that much, and those from the blank were mostly more negative than the measured ones. This layer's mean shift is negative from the blank and positive from the stack with no layer, so the calculation doesn't show which way it moves a threshold.", "threshold_shift_of_all_cells_V": {"mean": -0.137, "standard_error": 0.065, "cells": 120, "mean_from_the_stack_with_no_layer": 0.294}, "r2SCAN": {"vacuum_step_hafnia_less_silica_eV": -0.84, "slab_gap_eV": 2.985, "highest_filled_state_shares": {"O": 0.94, "Si": 0.0, "Hf": 0.05, "Ti": 0.01, "Sn": 0.0}, "lowest_empty_state_shares": {"O": 0.52, "Si": 0.02, "Hf": 0.02, "Ti": 0.14, "Sn": 0.3}, "threshold_shift_V": -0.228, "largest_force_left_eV_per_angstrom": 0.1, "dopants": {"Sn": {"effective_coordination_number": 4.92, "oxygen_bond_angstrom": 2.027, "share_of_its_oxygens_on_Si": 0.21, "share_of_its_oxygens_on_Hf": 0.42}, "Ti": {"effective_coordination_number": 4.48, "oxygen_bond_angstrom": 1.886, "share_of_its_oxygens_on_Si": 0.22, "share_of_its_oxygens_on_Hf": 0.59}}, "Si_O_Si_bridges": 42, "oxygens_on_one_Si": 11, "O_O_bonds": 0}, "structure_from_the_learned_potentials": {"cell_angstrom": [10.5, 10.5, 30.0], "elements": "O O Si O Si O Si O O O O Si O Si O O Si O O O O O O Si O O O O Si O O O Si Si Si O O Si O O Si O Si O O Si Si O O Si O Si Si O Si Si O O O O O O O O O O O Si O O Si Si Hf O O Hf O Hf Hf O O O O O O Hf O Hf O O O O O Hf Hf O Hf Hf O O Hf Hf O O Hf Hf Hf O O Hf O Hf O O O O O O Hf Hf O O O Hf O Hf O O O O O O O O O O O O Hf O O O Hf Hf O O O Ti O O O Sn Sn O Sn O O Sn O O Ti O O Sn O Ti Ti O Ti O O O O O Ti Sn O O O O", "tags": "111000110001001010101111110011110111101001001100010100001011100110110101222222112212222211212222122111211211212111222212121211211121111121121121111111111111111111111111111111111111", "positions_angstrom": [[7.186, 4.332, 10.582], [3.341, 6.699, 9.298], [2.468, 7.493, 10.421], [10.055, 2.446, 8.809], [4.059, 4.326, 5.859], [10.076, 6.903, 7.65], [5.019, 5.549, 13.836], [0.426, 8.632, 17.024], [9.13, 8.247, 5.772], [6.52, 6.773, 7.614], [8.006, 0.011, 5.704], [4.794, 9.428, 10.447], [5.602, 4.932, 5.793], [1.937, 6.441, 5.551], [1.091, 7.728, 9.581], [5.473, 0.71, 6.441], [6.578, 7.888, 14.774], [7.048, 4.171, 7.846], [6.135, 6.292, 14.761], [9.766, 10.467, 7.557], [9.036, 0.339, 10.04], [5.737, 8.254, 9.86], [1.959, 6.752, 11.711], [4.045, 1.47, 9.109], [5.286, 2.571, 9.046], [8.621, 6.219, 12.007], [3.003, 5.303, 5.013], [2.064, 6.485, 7.176], [9.131, 0.906, 11.59], [5.187, 5.135, 9.32], [2.808, 4.257, 9.847], [1.974, 6.352, 15.603], [3.913, 1.186, 6.285], [8.386, 5.801, 10.491], [6.186, 3.908, 9.195], [5.39, 10.17, 11.739], [3.916, 6.581, 13.398], [9.46, 9.825, 6.067], [7.633, 3.265, 13.53], [7.665, 1.368, 7.898], [1.809, 9.397, 5.808], [7.938, 7.066, 9.576], [6.841, 5.403, 6.79], [6.835, 9.361, 7.817], [7.897, 8.122, 13.85], [10.024, 3.297, 10.228], [6.793, 7.977, 8.673], [0.389, 10.054, 5.283], [3.007, 0.001, 5.576], [6.207, 0.849, 12.485], [3.948, 2.685, 5.567], [3.646, 5.177, 8.853], [1.074, 7.456, 8.011], [0.328, 6.162, 5.246], [9.141, 1.09, 8.573], [9.542, 6.713, 6.124], [3.078, 3.334, 12.471], [3.537, 4.511, 7.34], [4.737, 0.037, 9.285], [6.054, 2.288, 11.681], [9.572, 4.837, 9.922], [3.166, 1.264, 7.731], [1.465, 8.93, 7.371], [10.473, 0.511, 12.394], [3.327, 8.829, 10.787], [2.218, 7.992, 5.046], [0.201, 0.623, 15.481], [6.757, 3.642, 12.24], [8.254, 5.712, 6.011], [3.069, 1.764, 10.35], [6.946, 0.243, 6.947], [2.5, 3.157, 10.986], [9.766, 8.792, 24.55], [2.762, 2.295, 22.981], [8.011, 4.699, 24.976], [8.014, 0.885, 23.461], [9.76, 2.297, 22.978], [4.513, 0.885, 23.464], [4.764, 5.019, 19.802], [8.017, 1.593, 21.29], [2.762, 7.543, 22.965], [1.014, 9.937, 24.982], [8.215, 1.001, 16.425], [8.017, 9.941, 24.982], [9.764, 5.016, 23.162], [6.264, 8.794, 24.554], [6.262, 10.27, 23.172], [1.016, 6.131, 23.444], [6.588, 4.054, 19.846], [6.643, 1.255, 18.822], [4.51, 9.941, 24.987], [0.855, 8.89, 20.588], [9.769, 7.543, 22.962], [2.764, 3.548, 24.562], [6.263, 3.552, 24.558], [8.012, 2.255, 24.934], [2.601, 3.016, 21.062], [9.762, 3.55, 24.56], [9.765, 10.27, 23.166], [9.437, 3.532, 15.681], [4.97, 3.906, 16.69], [7.918, 5.51, 19.589], [4.515, 2.253, 24.938], [2.055, 6.922, 18.778], [5.939, 8.935, 20.73], [1.014, 0.884, 23.46], [9.804, 2.296, 20.616], [4.187, 8.08, 17.101], [1.014, 7.495, 24.92], [9.56, 7.961, 20.963], [1.014, 4.693, 24.978], [0.731, 5.125, 19.297], [0.809, 6.371, 21.251], [7.884, 9.041, 20.955], [6.264, 5.017, 23.156], [8.017, 7.501, 24.916], [6.259, 2.296, 22.977], [2.766, 5.014, 23.164], [2.565, 7.271, 20.74], [8.014, 6.134, 23.442], [7.53, 6.277, 17.756], [4.515, 4.698, 24.978], [4.289, 6.367, 21.344], [2.764, 8.792, 24.552], [1.518, 3.562, 14.808], [9.117, 7.426, 17.222], [1.01, 2.25, 24.935], [3.516, 9.009, 20.32], [8.239, 6.318, 21.363], [8.653, 9.36, 17.814], [6.266, 7.546, 22.964], [0.036, 5.662, 17.388], [1.076, 1.162, 21.32], [6.088, 9.11, 18.747], [9.345, 4.088, 19.54], [9.592, 6.901, 19.241], [4.517, 7.5, 24.916], [0.374, 8.38, 13.48], [6.172, 2.07, 20.622], [2.764, 10.268, 23.169], [0.752, 3.711, 20.954], [5.222, 0.373, 21.129], [4.514, 6.132, 23.443], [10.13, 0.145, 17.316], [5.387, 8.788, 14.218], [2.713, 4.881, 20.044], [3.533, 2.42, 16.177], [2.985, 2.885, 14.292], [6.93, 8.212, 16.342], [1.509, 3.41, 18.176], [5.741, 4.847, 12.568], [2.02, 10.377, 19.972], [2.027, 7.029, 13.657], [2.549, 8.98, 14.867], [1.018, 10.286, 13.968], [7.804, 0.488, 12.438], [10.023, 1.179, 19.036], [0.264, 5.016, 15.517], [2.779, 0.913, 14.011], [0.358, 5.77, 13.618], [8.033, 2.593, 15.343], [6.765, 3.359, 16.34], [4.358, 4.334, 14.743], [2.244, 7.808, 16.959], [5.582, 1.085, 13.952], [2.737, 2.196, 17.916], [6.843, 0.05, 17.546], [4.903, 5.628, 17.748], [9.392, 7.116, 13.515], [3.088, 1.575, 19.763], [9.292, 6.615, 15.336], [6.002, 6.843, 19.686], [4.278, 3.261, 18.444], [5.308, 0.23, 16.579], [5.794, 7.416, 17.794], [4.329, 10.272, 14.914], [9.01, 2.53, 11.26], [1.823, 0.336, 17.97], [0.9, 3.18, 11.018], [4.586, 3.405, 21.167]]}, "structure_after_r2SCAN": {"cell_angstrom": [10.5, 10.5, 30.0], "elements": "O O Si O Si O Si O O O O Si O Si O O Si O O O O O O Si O O O O Si O O O Si Si Si O O Si O O Si O Si O O Si Si O O Si O Si Si O Si Si O O O O O O O O O O O Si O O Si Si Hf O O Hf O Hf Hf O O O O O O Hf O Hf O O O O O Hf Hf O Hf Hf O O Hf Hf O O Hf Hf Hf O O Hf O Hf O O O O O O Hf Hf O O O Hf O Hf O O O O O O O O O O O O Hf O O O Hf Hf O O O Ti O O O Sn Sn O Sn O O Sn O O Ti O O Sn O Ti Ti O Ti O O O O O Ti Sn O O O O", "tags": "111000110001001010101111110011110111101001001100010100001011100110110101222222112212222211212222122111211211212111222212121211211121111121121121111111111111111111111111111111111111", "positions_angstrom": [[7.119, 4.287, 10.545], [3.294, 6.682, 9.322], [2.415, 7.499, 10.422], [10.055, 2.446, 8.809], [4.059, 4.326, 5.859], [10.076, 6.903, 7.65], [4.811, 5.431, 13.745], [0.101, 8.553, 16.833], [9.13, 8.247, 5.772], [6.52, 6.773, 7.614], [8.006, 0.011, 5.704], [4.768, 9.387, 10.427], [5.602, 4.932, 5.793], [1.937, 6.441, 5.551], [1.068, 7.783, 9.563], [5.473, 0.71, 6.441], [6.332, 7.821, 14.624], [7.048, 4.171, 7.846], [5.948, 6.221, 14.598], [9.766, 10.467, 7.557], [8.981, 0.328, 10.017], [5.7, 8.215, 9.828], [1.808, 6.769, 11.669], [4.025, 1.449, 9.11], [5.259, 2.547, 9.005], [8.403, 6.129, 11.989], [3.003, 5.303, 5.013], [2.064, 6.485, 7.176], [9.081, 0.904, 11.556], [5.157, 5.123, 9.297], [2.765, 4.236, 9.815], [1.696, 6.28, 15.528], [3.913, 1.186, 6.285], [8.293, 5.754, 10.459], [6.143, 3.887, 9.158], [5.416, 10.107, 11.697], [3.665, 6.426, 13.36], [9.46, 9.825, 6.067], [7.467, 3.269, 13.482], [7.665, 1.368, 7.898], [1.809, 9.397, 5.808], [7.929, 7.06, 9.567], [6.841, 5.403, 6.79], [6.835, 9.361, 7.817], [7.669, 8.109, 13.743], [9.981, 3.294, 10.224], [6.793, 7.977, 8.673], [0.389, 10.054, 5.283], [3.007, 0.001, 5.576], [6.174, 0.813, 12.445], [3.948, 2.685, 5.567], [3.613, 5.173, 8.849], [1.074, 7.456, 8.011], [0.328, 6.162, 5.246], [9.141, 1.09, 8.573], [9.542, 6.713, 6.124], [3.018, 3.318, 12.432], [3.537, 4.511, 7.34], [4.698, 0.007, 9.278], [5.994, 2.226, 11.609], [9.515, 4.829, 9.914], [3.166, 1.264, 7.731], [1.465, 8.93, 7.371], [10.446, 0.486, 12.288], [3.306, 8.804, 10.809], [2.218, 7.992, 5.046], [-0.037, 0.569, 15.349], [6.618, 3.614, 12.178], [8.254, 5.712, 6.011], [3.04, 1.748, 10.34], [6.946, 0.243, 6.947], [2.451, 3.14, 10.952], [9.327, 8.699, 24.356], [2.323, 2.201, 22.788], [7.572, 4.605, 24.783], [7.576, 0.791, 23.268], [9.321, 2.204, 22.785], [4.074, 0.791, 23.271], [4.365, 4.958, 19.648], [7.587, 1.522, 21.094], [2.323, 7.449, 22.771], [0.575, 9.843, 24.788], [7.929, 0.894, 16.285], [7.578, 9.848, 24.789], [9.325, 4.922, 22.968], [5.826, 8.7, 24.36], [5.824, 10.176, 22.979], [0.576, 6.037, 23.251], [6.185, 3.97, 19.655], [6.285, 1.179, 18.648], [4.072, 9.847, 24.794], [0.458, 8.798, 20.436], [9.33, 7.45, 22.768], [2.325, 3.455, 24.369], [5.824, 3.458, 24.364], [7.573, 2.162, 24.74], [2.21, 2.961, 20.89], [9.323, 3.456, 24.367], [9.326, 10.176, 22.972], [9.237, 3.387, 15.605], [4.728, 3.755, 16.631], [7.535, 5.4, 19.4], [4.076, 2.16, 24.744], [1.687, 6.848, 18.627], [5.536, 8.835, 20.575], [0.575, 0.79, 23.267], [9.39, 2.21, 20.442], [3.865, 7.984, 16.946], [0.575, 7.401, 24.727], [9.142, 7.873, 20.784], [0.575, 4.599, 24.784], [0.34, 5.046, 19.15], [0.391, 6.284, 21.065], [7.477, 8.966, 20.797], [5.825, 4.923, 22.963], [7.578, 7.407, 24.722], [5.82, 2.202, 22.784], [2.327, 4.92, 22.97], [2.149, 7.212, 20.589], [7.576, 6.04, 23.249], [7.178, 6.206, 17.585], [4.076, 4.604, 24.785], [3.895, 6.327, 21.157], [2.324, 8.698, 24.359], [1.302, 3.519, 14.694], [8.792, 7.349, 17.078], [0.57, 2.156, 24.741], [3.11, 8.936, 20.146], [7.822, 6.228, 21.166], [8.337, 9.276, 17.693], [5.827, 7.452, 22.77], [-0.303, 5.571, 17.233], [0.634, 1.054, 21.14], [5.761, 9.011, 18.592], [8.956, 3.99, 19.355], [9.224, 6.792, 19.07], [4.078, 7.406, 24.722], [0.132, 8.332, 13.408], [5.749, 1.996, 20.442], [2.325, 10.174, 22.975], [0.348, 3.618, 20.777], [4.815, 0.288, 20.931], [4.075, 6.038, 23.25], [9.801, 0.071, 17.16], [5.117, 8.684, 14.053], [2.32, 4.814, 19.875], [3.282, 2.314, 16.07], [2.776, 2.823, 14.217], [6.629, 8.157, 16.196], [1.18, 3.3, 18.019], [5.533, 4.764, 12.451], [1.621, 10.298, 19.83], [1.797, 6.961, 13.612], [2.335, 8.913, 14.698], [0.847, 10.215, 13.892], [7.778, 0.493, 12.438], [9.644, 1.112, 18.855], [-0.016, 4.93, 15.38], [2.611, 0.858, 13.89], [0.126, 5.715, 13.514], [7.787, 2.514, 15.274], [6.56, 3.295, 16.309], [4.209, 4.209, 14.68], [1.923, 7.748, 16.859], [5.5, 1.011, 13.894], [2.398, 2.086, 17.773], [6.545, -0.056, 17.423], [4.568, 5.509, 17.587], [9.165, 7.095, 13.431], [2.699, 1.482, 19.638], [8.99, 6.51, 15.202], [5.617, 6.756, 19.51], [3.929, 3.132, 18.354], [5.008, 0.118, 16.452], [5.464, 7.328, 17.641], [4.136, 10.214, 14.741], [8.962, 2.525, 11.24], [1.467, 0.228, 17.828], [0.856, 3.178, 11.006], [4.183, 3.363, 21.025]]}, "run_times": ["melt and quench of 2 cells with the learned potential PET-MAD, 64 runs (180 atoms): 2,502 to 6,397 s each on 4 vCPUs (AMD EPYC, Intel Xeon).", "r²SCAN relaxation, 127 runs (180 atoms): 124 to 801 s each on 16 vCPUs (AMD EPYC, Intel Xeon).", "HSE06 single point, 4 runs (180 atoms): 538 to 1,555 s each on 16 vCPUs (AMD EPYC, Intel Xeon)."]}